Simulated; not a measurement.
{"formula": "W7Mo5", "space_group": "C2/m", "property": "relaxed structure and formation energy", "method": {"name": "r²SCAN", "program": "dft", "known_error": "On alloys and other crystals with few anions or none in our tests, it missed measured formation enthalpies by 0.05 eV per atom and volumes by 1.5% on average. Its competing phases and elements may have used any of our builds. Put on one zero, their energies agreed within 0.13 meV per atom in nine of ten, but about one magnetic run in fifty ended in another state."}, "notes": ["A learned potential took the relaxation's first steps, and DFT finished it. No distortion of lower symmetry was looked for, except any that an order of spins or orbitals brings, so the crystal may be unstable against one.", "The values with spin–orbit coupling rest on a further run, with no atom moved. All the others leave it out.", "The hull is built from a list of measured and predicted phases of these elements, in the same method. Most of those were relaxed by a learned potential and then loosely by DFT, which in a few left the potential's cell as it was.", "In our tests the cohesive energies of 22 transition metals missed by 0.4 eV per atom on average, and a compound carries its elements' errors in proportion.", "The states at the Fermi level are averaged over about 0.1 eV.", "A label such as W1 counts that element's sites, in the structure's order.", "The formation energy is relative to bcc W and bcc Mo."], "caution": "Some of these results are doubtful; see the notes after them.", "values": {"formation_energy_eV_per_atom": -0.001, "energy_above_hull_meV_per_atom": 6, "cohesive_energy_eV_per_atom": 6.99, "band_gap_eV": 0.0, "states_at_fermi_level_per_eV_per_atom": 0.41, "unenhanced_sommerfeld_coefficient_mJ_per_K2_per_mol_of_atoms": 0.97, "density_g_per_cm3": 15.47, "volume_Å3_per_atom": 15.8, "magnetic_order": "none", "formation_energy_with_spin_orbit_eV_per_atom": 0.005, "band_gap_with_spin_orbit_eV": 0.0, "states_at_fermi_level_with_spin_orbit_per_eV_per_atom": 0.4, "dimensions_of_bonding": 3, "is_polar": false, "nearest_neighbours_Å": {"Mo–Mo": 2.74, "W–Mo": 2.74}, "neighbours": {"W1, W2 and W4": "6 Mo (4 at 2.74 and 2 at 3.16 to 3.17 Å) and 8 W (4 at 2.74 and 4 at 3.16 Å)", "W3": "5 Mo (4 at 2.74 and 1 at 3.17 Å) and 9 W (4 at 2.74 and 5 at 3.16 Å)", "Mo1": "10 W (8 at 2.74 and 2 at 3.16 Å) and 4 Mo at 3.16 Å", "Mo2": "6 Mo (2 at 2.74 and 4 at 3.16 Å) and 8 W (6 at 2.74, 1 at 3.16 and 1 at 3.17 Å)", "Mo3": "7 Mo (4 at 2.74 and 3 at 3.16 Å) and 7 W (4 at 2.74, 2 at 3.16 and 1 at 3.17 Å)"}, "lowest_mixture_of_other_formulas": [{"formula": "WMo", "space_group": "Pm-3m", "share_of_atoms": 0.778, "formation_energy_eV_per_atom": -0.008, "structure_is_from": "OQMD"}, {"formula": "W7Mo", "space_group": "R-3m", "share_of_atoms": 0.222, "formation_energy_eV_per_atom": -0.003, "structure_is_from": "Alexandria"}], "energy_above_that_mixture_meV_per_atom": 6}, "structure": {"cell": {"a": 13.415, "b": 3.161, "c": 8.941, "beta": 90.02}, "sites": [["W", "2a", 0, 0, 0], ["W", "4i", 0.1667, 0, 0.2496], ["W", "4i", 0.3333, 0, 0.4996], ["W", "4i", 0.4999, 0, 0.2503], ["Mo", "2c", 0, 0, 0.5], ["Mo", "4i", 0.1666, 0, 0.7502], ["Mo", "4i", 0.3333, 0, 1.0001]], "relaxed_in": "r²SCAN", "before_relaxation": {"source": "a calculated one from the Alexandria database", "space_group": "C2/m", "cell": {"a": 13.496, "b": 3.175, "c": 8.982, "beta": 90.04}, "sites": [["W", "2a", 0, 0, 0], ["W", "4i", 0.1667, 0, 0.2496], ["W", "4i", 0.3334, 0, 0.4997], ["W", "4i", 0.4999, 0, 0.2501], ["Mo", "2c", 0, 0, 0.5], ["Mo", "4i", 0.1666, 0, 0.7501], ["Mo", "4i", 0.3332, 0, 0.9999]]}}, "notes_on_the_results": {"notes": ["Another structure of this formula, one from Alexandria in space group Cmmm, lies 1 meV per atom above the crystal, which counts as a tie, and has nearly the same volume.", "No lower state came from starting with parallel spins."]}, "run_times": {"relaxation_and_ground_state": ["The learned potential PET-MAD, first guess at the structure, which DFT may not use (12 atoms): 17 s on 4 vCPUs (AMD EPYC).", "r²SCAN single point, 2 runs (12 atoms): 16 s (60 k-points, spin-polarised) and 16 s (180 k-points, light settings) on 4 vCPUs (AMD EPYC).", "r²SCAN single point, 3 runs (12 atoms): from 10 s (180 k-points, spin-polarised, light settings) to 17 s (480 k-points) on 16 vCPUs (AMD EPYC), summing to 39 s.", "r²SCAN relaxation, 2 runs (12 atoms, 5 steps): 16 s (225 k-points) and 20 s (480 k-points) on 16 vCPUs (AMD EPYC).", "r²SCAN single point with band energies (12 atoms, 270 k-points, bands at 314 k-points): 22 s on 16 vCPUs (AMD EPYC).", "r²SCAN single point with density of states (12 atoms, 108 k-points, 864-point k-mesh for the density of states): 13 s on 16 vCPUs (AMD EPYC).", "r²SCAN+SOC single point with density of states (12 atoms, 108 k-points, 864-point k-mesh for the density of states): 51 s on 16 vCPUs (AMD EPYC).", "Together these used 46 vCPU-minutes."]}}